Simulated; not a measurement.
{"formula": "Sr3CdBr8", "space_group": "C222", "property": "band gap", "method": {"name": "HSE06, without phonons or spin–orbit coupling, but for the values that name the coupling", "program": "dft"}, "structure": {"cell": {"a": 8.42, "b": 12.485, "c": 8.56}, "sites": [["Sr", "2a", 0, 0, 0], ["Sr", "4k", 0.25, 0.25, 0.7455], ["Cd", "2d", 0, 0, 0.5], ["Br", "4g", 0, 0.2426, 0], ["Br", "4h", 0, 0.2222, 0.5], ["Br", "8l", 0.238, 0.0061, 0.7321]], "relaxed_in": "r²SCAN+rVV10", "starting_structure": "a calculated one from the Alexandria database"}, "values": {"band_gap_eV": 4.8, "gap_type": "direct", "valence_top_at": "Γ", "conduction_bottom_at": "Γ", "least_direct_gap_eV": 4.8, "band_gap_with_spin_orbit_eV": 4.76}, "ground_state": {"method": "r²SCAN+rVV10", "program": "dft", "energy_above_hull_meV_per_atom": 81, "band_gap_eV": 4.1, "magnetic_order": "none"}, "notes_on_the_results": {"notes": ["The gap with spin–orbit coupling is HSE06's, less the 0.04 eV that the coupling takes from the gap in r²SCAN on this structure."], "on_the_method": {"known_error": "In our tests on ten ionic halides to which it gave 4 to 6 eV, HSE06 was 1.1 to 2.6 eV narrower than the measured band gap."}}, "run_times": {"this_property": ["HSE06 single point with band energies (12 atoms, 3×3×3 k-mesh, bands at 6 k-points): 15 s on 16 vCPUs (AMD EPYC).", "r²SCAN single point, 2 runs (12 atoms): 14 s (3×3×3 k-mesh) and 29 s (90 k-points) on 4 vCPUs (Intel Xeon).", "r²SCAN single point with band energies, 2 runs (12 atoms, 3×3×3 k-mesh): 19 s (bands at 4 k-points) and 40 s (bands at 32 k-points) on 4 vCPUs (Intel Xeon).", "r²SCAN+SOC single point with band energies (12 atoms, 3×3×3 k-mesh, with a search for the band edges over many further k-points): 27 s on 16 vCPUs (AMD EPYC).", "Together these used 18 vCPU-minutes.", "Of these, the runs added for a study of the band edges with spin–orbit coupling (methods run: r²SCAN, r²SCAN+SOC) used 14 vCPU-minutes.", "A calculation may also rest on runs that weren't added for it."]}}